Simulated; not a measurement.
{"formula": "Pd7Pt4Ag", "space_group": "P-3m1", "property": "magnetic moments under pressure", "method": {"name": "r²SCAN, from cells of slightly less and more volume with the shape and atoms relaxed, at 0 K", "program": "dft", "known_error": "In our tests of r²SCAN on three strongly magnetic metals, the net moment's fall with pressure was within 12% of the measured one in two of them, but three times too small in YFe₂, and in 29 crystals whose d ln m/d ln V was 1 or more, another meta-GGA found no magnetic order in half, and typically differed by a factor of two in the rest."}, "notes": ["The values leave out spin–orbit coupling."], "caution": "The crystal's structure or ground state is in some doubt; see the notes after the results.", "structure": {"cell": {"a": 2.769, "c": 27.475}, "sites": [["Pd", "1a", 0, 0, 0], ["Pd", "2c", 0, 0, 0.2479], ["Pd", "2d", "1/3", "2/3", 0.1661], ["Pd", "2d", "1/3", "2/3", 0.4148], ["Pt", "2d", "1/3", "2/3", 0.6689], ["Pt", "2d", "1/3", "2/3", 0.9171], ["Ag", "1b", 0, 0, 0.5]], "relaxed_in": "r²SCAN", "starting_structure": "a calculated one from the Alexandria database"}, "values": {"log_moment_slope_with_log_volume": 6.94, "hydrostatic_bulk_modulus_GPa": 198}, "ground_state": {"method": "r²SCAN", "program": "dft", "energy_above_hull_meV_per_atom": 16, "magnetic_order": "ferromagnetic", "kind_of_order_is_decided_in_this_method": false}, "notes_on_the_results": {"notes": ["With 2% less and more volume (steps of 0.02 in ln V), and the shape and atoms relaxed, in the same magnetic order, the pressure changes by +4.16 and −3.75 GPa, which is a bulk modulus of 198 GPa. Each 1% of volume changes a by 0.32% and c by 0.36%.", "The integral of the spin density's size, which is 0.30 μB per atom, changes by −16.38% when squeezed and by +11.37% when stretched, so d ln m/d ln V is 6.94. The net moment changes by −0.532 and +0.366 μB per formula unit.", "The remaining notes are on the crystal's structure and ground state.", "The magnetic order is undecided, since the lowest states are too close to rank with confidence. DFT often gives a metal weak moments that the real one lacks, so this one's may not be real.", "Spin–orbit coupling takes the ground state's largest spin moment from 0.34 to 0.18 μB."]}, "run_times": {"this_property": ["r²SCAN relaxation in a fixed cell, 7 runs (12 atoms, 648 k-points, spin-polarised): from 16 s (1 step) to 77 s (3 steps) on 16 vCPUs, summing to 6.5 min."]}}